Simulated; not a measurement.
{"material": "amorphous Hf₂Y₂O₇ on Si", "family": "amorphous insulators on silicon, germanium and other cubic channels", "design": {"channel": "Si", "host": "Y", "guest": "Hf", "share": 0.5, "nitrogen": 0}, "what": "one periodic stack of amorphous Hf₂Y₂O₇ and Si(001), with two interfaces", "formula": "Hf20Y20O86Si88", "method": "A stack is periodic, with two abrupt interfaces on Si(001), and has no native oxide, interlayer, hydrogen or fixed charge. The insulator has just enough extra anions to take the electrons of the faces' cut bonds. The insulator was melted and quenched between the faces by the learned potential PET-MAD, with every mass set to 25 u, under restraints that keep the channel whole, its back bonds free of anions, the anions apart and the film unpolarised. Then r²SCAN relaxed it for up to about eight steps at one k-point, with the channel's inner planes held, and lined up the two sides by the potentials at their atoms. The insulator's edges are medians over 6 cells of the glass alone, which PET-MAD quenched and r²SCAN relaxed. They are from PBE0 with 1/ε∞ of exact exchange, in one snapshot of PET-MAD's zero-point and 300 K vibrations. The channel's edges are HSE06's at r²SCAN's lattice, with the valence edge raised as spin–orbit coupling raises r²SCAN's. The code is our DFT code, but for the channel's lattice and spin–orbit shift and the glass's ε∞, which are VASP's.", "check_against_measurements": {"summary": "This method failed its check, against internal photoemission from one group on 12 channels and photoemission from seven groups on silicon. Between channels, a change in the insulator's conduction edge over the channel's valence edge was 0.68 eV off (root mean square), where 0.5 was allowed and predicting no change gives 0.70. A change of insulator was 0.69 eV off for electrons, against 0.64, and 0.87 for holes, against 0.92. Without silica, both were about twice as far off as predicting no change. Against internal photoemission, the conduction edges of insulators other than silica lay 0.5 eV too low on silicon, on average, and 0.5 eV too high on germanium. Barriers for holes were 0.7 eV too high on average, and Al₂O₃'s and HfO₂'s on silicon 0.9 to 2.3 eV too high. Nine of the alloy channels weren't compared, SiGe among them. The channel's gap, which the barrier for electrons subtracts, is unchecked, as are the density, the permittivity and the bonds.", "properties": {}}, "caveats": ["The potential feels no long-range field, and it sets where the ions near the interface end up, and so the interface's dipole. Melting eight pairs again in r²SCAN moved their mean barriers by up to 0.7 eV, and the standard errors leave that out.", "A stack has a gap if r²SCAN gives it over 0.3 eV at its one k-point. The others are averaged in, and the mean is unsound if they are the majority.", "By our own rule, a cell is partly crystallised if its cations' strongest Bragg peak is over half a perfect crystal's. Glassy ones have 0.15 to 0.4 of it, and some lie between.", "The hybrid's gaps of these glasses can miss those of real films by about 2 eV either way. Silica's is 9.9 eV against a measured 8.9 (Afanas'ev and Stesmans, 2000)."], "against_photoemission": "This very pair wasn't compared. In the check's Al₂Hf₂O₇ on Si, the insulator's conduction edge over the channel's valence edge is 0.76 eV below one group's measured value, and the barrier for holes is 1.77 eV above one group's measured value. In the check's HfO₂ on Si, the insulator's conduction edge over the channel's valence edge is 0.65 eV below the median of 3 series of measurements (whose values span 0.1 eV), and the barrier for holes is 1.12 eV above the median of 6 series of measurements (whose values span 0.6 eV). In the check's Hf₀.₇Si₀.₃O₂ on Si, the insulator's conduction edge over the channel's valence edge is 0.37 eV below the median of 2 series of measurements (whose values span 0.5 eV), and the barrier for holes is 1.20 eV above the median of 2 series of measurements (whose values span 0.6 eV). In the check's Hf₀.₉Si₀.₁O₂ on Si, the insulator's conduction edge over the channel's valence edge is 0.25 eV below one group's measured value, and the barrier for holes is 0.63 eV above one group's measured value. In the check's Y₂O₃ on Si, the insulator's conduction edge over the channel's valence edge is 0.13 eV below the median of 2 series of measurements (whose values span 0.4 eV), and the barrier for holes is 0.14 eV below the median of 2 series of measurements (whose values span 0.8 eV). This design may miss by another amount.", "this_stack": {"electron_barrier_ev": 1.996, "hole_barrier_ev": 3.071, "r2scan_gap_at_one_k_point_ev": 1.207}, "mean_of_all_stacks": {"electron_barrier_ev": 1.878, "hole_barrier_ev": 3.19, "percent_with_a_gap": 100.0}, "partly_crystallised": false, "strongest_bragg_peak_of_the_cations": 0.262, "mean_atom_of_the_channel_faces": {"bonds_to_insulator_anions": 2.0, "bonds_to_insulator_cations": 0.0, "bonds_along_the_face": 0.0, "share_with_under_four_bonds": 0.0}, "largest_force_left_ev_angstrom": 0.076, "quench_ps": 13.8, "structure_from_learned_potential": {"lattice_angstrom": [[10.88, 0.0, 0.0], [0.0, 10.88, 0.0], [0.0, 0.0, 30.404]], "sites_fractional": [["Si", 0.9662, 0.9787, 0.4484], ["Si", 0.2566, 0.2753, 0.4525], ["Si", 0.0012, 0.5313, 0.4559], ["Si", 0.2161, 0.7322, 0.4504], ["Si", 0.5177, 0.0202, 0.4503], ["Si", 0.7178, 0.2347, 0.4488], ["Si", 0.4777, 0.4707, 0.4508], ["Si", 0.7581, 0.7794, 0.4428], ["Si", 0.1129, 0.3833, 0.4085], ["Si", 0.3663, 0.1267, 0.4079], ["Si", 0.1141, 0.8741, 0.4045], ["Si", 0.3683, 0.6228, 0.4066], ["Si", 0.6134, 0.3699, 0.4019], ["Si", 0.8648, 0.1264, 0.4046], ["Si", 0.6186, 0.8862, 0.3997], ["Si", 0.8694, 0.6281, 0.4041], ["Si", 0.998, 0.2505, 0.3609], ["Si", 0.2467, 0.999, 0.3608], ["Si", 0.9969, 0.7475, 0.3578], ["Si", 0.2448, 0.4984, 0.36], ["Si", 0.4916, 0.2442, 0.3581], ["Si", 0.7501, 0.0033, 0.3563], ["Si", 0.4955, 0.7474, 0.3593], ["Si", 0.7459, 0.498, 0.3596], ["Si", 0.125, 0.125, 0.3131], ["Si", 0.375, 0.375, 0.3131], ["Si", 0.125, 0.625, 0.3131], ["Si", 0.375, 0.875, 0.3131], ["Si", 0.625, 0.125, 0.3131], ["Si", 0.875, 0.375, 0.3131], ["Si", 0.625, 0.625, 0.3131], ["Si", 0.875, 0.875, 0.3131], ["Si", 0.0, 0.0, 0.2684], ["Si", 0.25, 0.25, 0.2684], ["Si", 0.0, 0.5, 0.2684], ["Si", 0.25, 0.75, 0.2684], ["Si", 0.5, 0.0, 0.2684], ["Si", 0.75, 0.25, 0.2684], ["Si", 0.5, 0.5, 0.2684], ["Si", 0.75, 0.75, 0.2684], ["Si", 0.125, 0.375, 0.2236], ["Si", 0.375, 0.125, 0.2236], ["Si", 0.125, 0.875, 0.2236], ["Si", 0.375, 0.625, 0.2236], ["Si", 0.625, 0.375, 0.2236], ["Si", 0.875, 0.125, 0.2236], ["Si", 0.625, 0.875, 0.2236], ["Si", 0.875, 0.625, 0.2236], ["Si", 0.0, 0.25, 0.1789], ["Si", 0.25, 0.0, 0.1789], ["Si", 0.0, 0.75, 0.1789], ["Si", 0.25, 0.5, 0.1789], ["Si", 0.5, 0.25, 0.1789], ["Si", 0.75, 0.0, 0.1789], ["Si", 0.5, 0.75, 0.1789], ["Si", 0.75, 0.5, 0.1789], ["Si", 0.125, 0.125, 0.1342], ["Si", 0.375, 0.375, 0.1342], ["Si", 0.125, 0.625, 0.1342], ["Si", 0.375, 0.875, 0.1342], ["Si", 0.625, 0.125, 0.1342], ["Si", 0.875, 0.375, 0.1342], ["Si", 0.625, 0.625, 0.1342], ["Si", 0.875, 0.875, 0.1342], ["Si", 0.0028, 0.9983, 0.0876], ["Si", 0.251, 0.2515, 0.0885], ["Si", 0.9959, 0.5056, 0.0893], ["Si", 0.2484, 0.7529, 0.0873], ["Si", 0.5005, 0.9983, 0.0892], ["Si", 0.7531, 0.2494, 0.0891], ["Si", 0.5009, 0.5008, 0.0863], ["Si", 0.7509, 0.7472, 0.0867], ["Si", 0.1255, 0.3841, 0.046], ["Si", 0.3771, 0.124, 0.0436], ["Si", 0.1187, 0.8712, 0.0392], ["Si", 0.3793, 0.6345, 0.0411], ["Si", 0.6335, 0.3743, 0.0423], ["Si", 0.8836, 0.1296, 0.0436], ["Si", 0.6238, 0.874, 0.0428], ["Si", 0.8764, 0.6242, 0.0391], ["Si", 0.9877, 0.2811, 0.9994], ["Si", 0.2596, 0.9879, 0.9974], ["Si", 0.0175, 0.7236, 0.9887], ["Si", 0.233, 0.525, 0.0008], ["Si", 0.5401, 0.2163, 0.0014], ["Si", 0.7498, 0.0064, 0.0021], ["Si", 0.4762, 0.7853, 0.9928], ["Si", 0.7716, 0.4788, 0.9935], ["Y", 0.8015, 0.4234, 0.5461], ["O", 0.3675, 0.6032, 0.5542], ["O", 0.1168, 0.5295, 0.8829], ["O", 0.256, 0.8152, 0.7251], ["Y", 0.5196, 0.0025, 0.5674], ["O", 0.6803, 0.7728, 0.6502], ["O", 0.2961, 0.5226, 0.827], ["O", 0.4516, 0.0555, 0.8868], ["O", 0.8815, 0.2554, 0.7892], ["O", 0.8625, 0.1161, 0.8981], ["O", 0.5205, 0.8656, 0.824], ["Hf", 0.5536, 0.2806, 0.6252], ["O", 0.262, 0.9499, 0.7943], ["O", 0.3036, 0.3086, 0.8771], ["Y", 0.6324, 0.1442, 0.9059], ["O", 0.9669, 0.7548, 0.9405], ["Hf", 0.6541, 0.934, 0.6828], ["O", 0.2, 0.2412, 0.5011], ["Hf", 0.8334, 0.6632, 0.6415], ["O", 0.3148, 0.7963, 0.8837], ["O", 0.9505, 0.2854, 0.5601], ["O", 0.9177, 0.6423, 0.7916], ["O", 0.9782, 0.9414, 0.7448], ["Hf", 0.1583, 0.3822, 0.8418], ["O", 0.8692, 0.2367, 0.6538], ["Hf", 0.845, 0.2577, 0.8522], ["O", 0.463, 0.2264, 0.6833], ["O", 0.9411, 0.5095, 0.5033], ["O", 0.0755, 0.463, 0.7883], ["O", 0.4908, 0.2527, 0.9525], ["Y", 0.3185, 0.3634, 0.5538], ["O", 0.4789, 0.9503, 0.4953], ["Hf", 0.4377, 0.8575, 0.7597], ["O", 0.8653, 0.872, 0.4654], ["Y", 0.2931, 0.2569, 0.9432], ["Y", 0.1808, 0.6634, 0.5574], ["O", 0.3672, 0.374, 0.4708], ["O", 0.4246, 0.4191, 0.6126], ["O", 0.8974, 0.4866, 0.6263], ["Hf", 0.1384, 0.3417, 0.7365], ["O", 0.551, 0.793, 0.5647], ["O", 0.2682, 0.7773, 0.498], ["O", 0.1972, 0.3144, 0.6702], ["Hf", 0.8437, 0.8669, 0.8999], ["O", 0.9391, 0.7584, 0.6826], ["O", 0.7016, 0.2632, 0.5859], ["Y", 0.2137, 0.6363, 0.773], ["O", 0.6452, 0.8454, 0.7467], ["O", 0.814, 0.687, 0.88], ["O", 0.2077, 0.0553, 0.9533], ["Hf", 0.6974, 0.5174, 0.8805], ["O", 0.7985, 0.5691, 0.7065], ["Hf", 0.1479, 0.9793, 0.7385], ["O", 0.646, 0.1118, 0.983], ["O", 0.4811, 0.0559, 0.7732], ["Y", 0.4711, 0.7242, 0.5045], ["O", 0.3692, 0.965, 0.6137], ["Y", 0.4892, 0.5054, 0.8018], ["Y", 0.3575, 0.1537, 0.8254], ["Hf", 0.3168, 0.837, 0.6571], ["O", 0.3971, 0.6718, 0.653], ["O", 0.6365, 0.4433, 0.6441], ["O", 0.5137, 0.7553, 0.9422], ["O", 0.6668, 0.9341, 0.892], ["Y", 0.8529, 0.4591, 0.7738], ["O", 0.6185, 0.0808, 0.6375], ["Y", 0.8497, 0.7801, 0.7509], ["O", 0.8161, 0.8879, 0.8202], ["O", 0.9773, 0.0492, 0.5883], ["O", 0.5149, 0.5525, 0.874], ["O", 0.0679, 0.2401, 0.9565], ["Hf", 0.06, 0.1552, 0.5416], ["O", 0.1091, 0.7403, 0.8275], ["Hf", 0.4903, 0.8774, 0.8891], ["O", 0.2944, 0.4603, 0.9573], ["Y", 0.0124, 0.8946, 0.6364], ["O", 0.1177, 0.6261, 0.469], ["O", 0.2229, 0.2715, 0.7915], ["O", 0.7273, 0.6073, 0.5784], ["O", 0.3709, 0.8928, 0.9834], ["O", 0.8778, 0.3732, 0.9829], ["O", 0.4658, 0.9114, 0.6949], ["Hf", 0.559, 0.2059, 0.7403], ["O", 0.1791, 0.7717, 0.6169], ["Hf", 0.7909, 0.4057, 0.6762], ["O", 0.539, 0.5285, 0.4936], ["O", 0.0185, 0.9284, 0.885], ["Hf", 0.0502, 0.1089, 0.9064], ["O", 0.8308, 0.9922, 0.6618], ["O", 0.6175, 0.1277, 0.4639], ["O", 0.172, 0.48, 0.5924], ["Hf", 0.6693, 0.9768, 0.8045], ["O", 0.7089, 0.3129, 0.7261], ["O", 0.9645, 0.3693, 0.7135], ["Y", 0.2963, 0.1425, 0.6416], ["O", 0.1346, 0.6271, 0.9817], ["O", 0.6893, 0.1393, 0.8338], ["Hf", 0.7983, 0.1088, 0.6072], ["Hf", 0.183, 0.8908, 0.8536], ["O", 0.7165, 0.5283, 0.9482], ["O", 0.1829, 0.2149, 0.5874], ["Y", 0.5376, 0.6147, 0.6053], ["Y", 0.0391, 0.3409, 0.6243], ["O", 0.1947, 0.075, 0.8656], ["O", 0.0983, 0.1532, 0.7308], ["O", 0.8826, 0.4548, 0.8529], ["O", 0.7233, 0.9917, 0.5626], ["O", 0.7657, 0.3093, 0.4899], ["Y", 0.2875, 0.5029, 0.6551], ["O", 0.4157, 0.6801, 0.7715], ["O", 0.0334, 0.2572, 0.8669], ["O", 0.6807, 0.7369, 0.4856], ["O", 0.7017, 0.0671, 0.7387], ["O", 0.8151, 0.9367, 0.9619], ["Y", 0.3224, 0.5837, 0.8955], ["Y", 0.8872, 0.1543, 0.7252], ["O", 0.2425, 0.4969, 0.7239], ["O", 0.0231, 0.041, 0.4918], ["O", 0.6827, 0.5094, 0.8113], ["O", 0.1819, 0.986, 0.6715], ["O", 0.6994, 0.3312, 0.8872], ["Y", 0.7579, 0.7968, 0.5492], ["Hf", 0.9741, 0.6197, 0.854], ["O", 0.4346, 0.1998, 0.5819], ["O", 0.9191, 0.7631, 0.5931], ["O", 0.4802, 0.305, 0.7856]]}, "structure_after_r2scan": {"lattice_angstrom": [[10.88, 0.0, 0.0], [0.0, 10.88, 0.0], [0.0, 0.0, 30.404]], "sites_fractional": [["Si", 0.9706, 0.9709, 0.4465], ["Si", 0.2615, 0.2675, 0.4495], ["Si", 0.0111, 0.5234, 0.4526], ["Si", 0.222, 0.7275, 0.4488], ["Si", 0.5218, 0.0151, 0.45], ["Si", 0.7177, 0.2325, 0.4511], ["Si", 0.4746, 0.4724, 0.4502], ["Si", 0.7626, 0.772, 0.4425], ["Si", 0.1179, 0.3772, 0.4067], ["Si", 0.3709, 0.1207, 0.4069], ["Si", 0.1185, 0.8699, 0.4033], ["Si", 0.3705, 0.6213, 0.4051], ["Si", 0.6163, 0.3699, 0.4039], ["Si", 0.8664, 0.125, 0.4065], ["Si", 0.6232, 0.8819, 0.4001], ["Si", 0.8729, 0.6225, 0.4036], ["Si", 0.997, 0.2478, 0.3605], ["Si", 0.2476, 0.9976, 0.3597], ["Si", 0.9971, 0.7457, 0.3573], ["Si", 0.2458, 0.4973, 0.3589], ["Si", 0.4943, 0.2452, 0.3585], ["Si", 0.7511, 0.0039, 0.3568], ["Si", 0.4972, 0.7476, 0.3589], ["Si", 0.7459, 0.4964, 0.3593], ["Si", 0.125, 0.125, 0.3131], ["Si", 0.375, 0.375, 0.3131], ["Si", 0.125, 0.625, 0.3131], ["Si", 0.375, 0.875, 0.3131], ["Si", 0.625, 0.125, 0.3131], ["Si", 0.875, 0.375, 0.3131], ["Si", 0.625, 0.625, 0.3131], ["Si", 0.875, 0.875, 0.3131], ["Si", 0.0, 0.0, 0.2684], ["Si", 0.25, 0.25, 0.2684], ["Si", 0.0, 0.5, 0.2684], ["Si", 0.25, 0.75, 0.2684], ["Si", 0.5, 0.0, 0.2684], ["Si", 0.75, 0.25, 0.2684], ["Si", 0.5, 0.5, 0.2684], ["Si", 0.75, 0.75, 0.2684], ["Si", 0.125, 0.375, 0.2236], ["Si", 0.375, 0.125, 0.2236], ["Si", 0.125, 0.875, 0.2236], ["Si", 0.375, 0.625, 0.2236], ["Si", 0.625, 0.375, 0.2236], ["Si", 0.875, 0.125, 0.2236], ["Si", 0.625, 0.875, 0.2236], ["Si", 0.875, 0.625, 0.2236], ["Si", 0.0, 0.25, 0.1789], ["Si", 0.25, 0.0, 0.1789], ["Si", 0.0, 0.75, 0.1789], ["Si", 0.25, 0.5, 0.1789], ["Si", 0.5, 0.25, 0.1789], ["Si", 0.75, 0.0, 0.1789], ["Si", 0.5, 0.75, 0.1789], ["Si", 0.75, 0.5, 0.1789], ["Si", 0.125, 0.125, 0.1342], ["Si", 0.375, 0.375, 0.1342], ["Si", 0.125, 0.625, 0.1342], ["Si", 0.375, 0.875, 0.1342], ["Si", 0.625, 0.125, 0.1342], ["Si", 0.875, 0.375, 0.1342], ["Si", 0.625, 0.625, 0.1342], ["Si", 0.875, 0.875, 0.1342], ["Si", 0.0033, 0.9986, 0.0887], ["Si", 0.2518, 0.2513, 0.0887], ["Si", 0.9988, 0.5014, 0.0899], ["Si", 0.2532, 0.75, 0.0884], ["Si", 0.5023, 0.9979, 0.0896], ["Si", 0.7538, 0.2494, 0.0884], ["Si", 0.5018, 0.501, 0.0863], ["Si", 0.7514, 0.7462, 0.0877], ["Si", 0.1292, 0.383, 0.0451], ["Si", 0.3804, 0.1268, 0.0446], ["Si", 0.127, 0.8742, 0.0433], ["Si", 0.3815, 0.6336, 0.0401], ["Si", 0.6347, 0.3786, 0.0417], ["Si", 0.8872, 0.1278, 0.0431], ["Si", 0.6258, 0.8727, 0.0433], ["Si", 0.8771, 0.6209, 0.0419], ["Si", 0.9931, 0.2779, 0.9989], ["Si", 0.2674, 0.9882, 0.0005], ["Si", 0.0209, 0.729, 0.9989], ["Si", 0.2312, 0.5285, 0.9995], ["Si", 0.5376, 0.2239, 0.0014], ["Si", 0.7442, 0.0115, 0.0031], ["Si", 0.4805, 0.786, 0.9931], ["Si", 0.7791, 0.4779, 0.9935], ["Y", 0.829, 0.4134, 0.547], ["O", 0.3823, 0.6356, 0.5641], ["O", 0.1432, 0.5269, 0.8769], ["O", 0.2987, 0.8133, 0.7259], ["Y", 0.5513, 0.9977, 0.5658], ["O", 0.7138, 0.7582, 0.6461], ["O", 0.3242, 0.5115, 0.8225], ["O", 0.4875, 0.0363, 0.8832], ["O", 0.9096, 0.2431, 0.7859], ["O", 0.8889, 0.0961, 0.8935], ["O", 0.5439, 0.8415, 0.8187], ["Hf", 0.5669, 0.2848, 0.6253], ["O", 0.2679, 0.9646, 0.7957], ["O", 0.3231, 0.3068, 0.8752], ["Y", 0.6694, 0.1189, 0.9066], ["O", 0.9522, 0.7877, 0.9571], ["Hf", 0.6865, 0.9218, 0.6776], ["O", 0.211, 0.2267, 0.4985], ["Hf", 0.8612, 0.6412, 0.6386], ["O", 0.3387, 0.7825, 0.8768], ["O", 0.9619, 0.2503, 0.5599], ["O", 0.9247, 0.628, 0.7856], ["O", 0.014, 0.9366, 0.7353], ["Hf", 0.1803, 0.3736, 0.8375], ["O", 0.9166, 0.213, 0.652], ["Hf", 0.8724, 0.2453, 0.8489], ["O", 0.4888, 0.2104, 0.6807], ["O", 0.9571, 0.4904, 0.5003], ["O", 0.0985, 0.4604, 0.7849], ["O", 0.4922, 0.2542, 0.9516], ["Y", 0.3364, 0.3429, 0.55], ["O", 0.4863, 0.9449, 0.4956], ["Hf", 0.4874, 0.83, 0.7532], ["O", 0.871, 0.8643, 0.4649], ["Y", 0.299, 0.261, 0.9419], ["Y", 0.1902, 0.6602, 0.5569], ["O", 0.368, 0.3688, 0.4685], ["O", 0.4445, 0.4194, 0.6066], ["O", 0.9229, 0.4639, 0.6192], ["Hf", 0.1659, 0.3392, 0.7309], ["O", 0.5856, 0.7935, 0.5648], ["O", 0.2746, 0.7686, 0.497], ["O", 0.2308, 0.3125, 0.6652], ["Hf", 0.8698, 0.8607, 0.9043], ["O", 0.9641, 0.7366, 0.6804], ["O", 0.7368, 0.2688, 0.5989], ["Y", 0.2489, 0.6293, 0.7688], ["O", 0.6752, 0.824, 0.7416], ["O", 0.8603, 0.6839, 0.8794], ["O", 0.2135, 0.0578, 0.9571], ["Hf", 0.7269, 0.4961, 0.8792], ["O", 0.8279, 0.5382, 0.6978], ["Hf", 0.1838, 0.9756, 0.7356], ["O", 0.6437, 0.1202, 0.987], ["O", 0.5089, 0.0352, 0.771], ["Y", 0.48, 0.7279, 0.5082], ["O", 0.3924, 0.9514, 0.6088], ["Y", 0.5179, 0.4849, 0.7996], ["Y", 0.3797, 0.1418, 0.8232], ["Hf", 0.3503, 0.8275, 0.6552], ["O", 0.4371, 0.6654, 0.6572], ["O", 0.6491, 0.4445, 0.6459], ["O", 0.5265, 0.7598, 0.9426], ["O", 0.6976, 0.9095, 0.8782], ["Y", 0.8742, 0.4438, 0.7658], ["O", 0.6503, 0.061, 0.6329], ["Y", 0.8822, 0.7798, 0.7474], ["O", 0.8542, 0.8898, 0.8075], ["O", 0.0122, 0.0224, 0.5872], ["O", 0.5452, 0.5398, 0.8717], ["O", 0.0684, 0.237, 0.9547], ["Hf", 0.0817, 0.1314, 0.54], ["O", 0.1295, 0.737, 0.819], ["Hf", 0.5157, 0.859, 0.884], ["O", 0.2937, 0.4646, 0.9557], ["Y", 0.0418, 0.8741, 0.6376], ["O", 0.122, 0.6227, 0.4665], ["O", 0.2498, 0.2678, 0.7878], ["O", 0.7546, 0.5965, 0.5763], ["O", 0.3719, 0.889, 0.9842], ["O", 0.8828, 0.3705, 0.9836], ["O", 0.5007, 0.9057, 0.6896], ["Hf", 0.5871, 0.1834, 0.7372], ["O", 0.2071, 0.7317, 0.6255], ["Hf", 0.8124, 0.3766, 0.6666], ["O", 0.5197, 0.5283, 0.4962], ["O", 0.0455, 0.9109, 0.8871], ["Hf", 0.0743, 0.0982, 0.9067], ["O", 0.863, 0.9757, 0.658], ["O", 0.6175, 0.1244, 0.4652], ["O", 0.1923, 0.4659, 0.5832], ["Hf", 0.6958, 0.9631, 0.8051], ["O", 0.7375, 0.2882, 0.7189], ["O", 0.9931, 0.3549, 0.7093], ["Y", 0.3209, 0.1292, 0.639], ["O", 0.1286, 0.63, 0.9823], ["O", 0.716, 0.1285, 0.8321], ["Hf", 0.8328, 0.0964, 0.6051], ["Hf", 0.2026, 0.8823, 0.8508], ["O", 0.7336, 0.5265, 0.9462], ["O", 0.2086, 0.1996, 0.5844], ["Y", 0.5657, 0.6137, 0.6055], ["Y", 0.071, 0.3246, 0.6209], ["O", 0.2255, 0.063, 0.8706], ["O", 0.1371, 0.1479, 0.7246], ["O", 0.909, 0.4415, 0.8508], ["O", 0.758, 0.9881, 0.5581], ["O", 0.7563, 0.3023, 0.495], ["Y", 0.3012, 0.521, 0.6459], ["O", 0.4534, 0.6544, 0.7652], ["O", 0.0606, 0.2438, 0.8645], ["O", 0.6904, 0.7264, 0.4861], ["O", 0.73, 0.0484, 0.7345], ["O", 0.7799, 0.9628, 0.9542], ["Y", 0.3477, 0.5694, 0.8913], ["Y", 0.92, 0.1385, 0.7224], ["O", 0.2505, 0.5032, 0.7151], ["O", 0.0344, 0.0259, 0.4901], ["O", 0.7101, 0.4795, 0.8098], ["O", 0.2151, 0.9703, 0.6681], ["O", 0.7297, 0.3134, 0.8887], ["Y", 0.7864, 0.7882, 0.5471], ["Hf", 0.9989, 0.6083, 0.845], ["O", 0.4614, 0.1928, 0.5805], ["O", 0.9582, 0.7419, 0.5898], ["O", 0.5092, 0.2845, 0.7823]]}, "definitions": "The barrier for holes is the channel's valence edge less the insulator's, and that for electrons is the insulator's conduction edge less the channel's. By our own rule, the glass's valence edge passes over one filled level for every 20 anions, which in oxides usually puts it 0.2 to 0.7 eV under the highest, and with nitrogen can put it further. Its conduction edge passes over up to as many empty levels that are spread over fewer than ten atoms.", "run_times": ["r²SCAN and HSE06 on the channel's crystal in our DFT code (8 atoms): 26 s on 16 vCPUs (Intel Xeon).", "melt, quench and vibrations of the glass with PET-MAD, 6 runs (99 atoms): 831 to 927 s each on 4 vCPUs (Intel Xeon).", "r²SCAN relaxation of the glass in our DFT code, 6 runs (99 atoms): 112 to 301 s each on 16 vCPUs (AMD EPYC, Intel Xeon).", "levels of the glass in our DFT code, once with HSE06 and twice with dielectric-dependent PBE0, 6 runs (99 atoms): 342 to 863 s each on 16 vCPUs (AMD EPYC, Intel Xeon).", "melt and quench of the insulator on the channel with PET-MAD, 10 runs (214 atoms): 691 to 1,792 s each on 16 vCPUs (AMD EPYC, Intel Xeon).", "r²SCAN relaxation of the stack in our DFT code, 10 runs (214 atoms): 121 to 321 s each on 16 vCPUs (AMD EPYC, Intel Xeon)."]}